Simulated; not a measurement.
{"formula": "AgInSnSe3", "space_group": "Cmcm", "property": "Mössbauer parameters", "of": {"nucleus": "119Sn"}, "method": {"name": "r²SCAN+rVV10", "program": "dft", "known_error": "In our tests its isomer shifts missed 27 measured ones by 0.12 mm/s on average, and its splittings were typically a quarter off, and too large for tin(II)."}, "notes": ["The parameters are for atoms at rest. Velocities are for the γ ray of 23.87 keV. The splitting has the sign of eQVzz, for the excited level's tabulated quadrupole moment Q of −132 mb (Stone, IAEA, INDC(NDS)-0833, 2021).", "The isomer shift is against CaSnO₃ or SnO₂, from the density at the nucleus by a straight line that is fitted to the measured shifts of 27 sites. How well it ranks similar crystals hasn't been tested.", "Spin–orbit coupling is left out, which can move the gradients at and beside In and Sn. In our tests it moved some heavy elements' by next to nothing, and Bi's in Bi₂Se₃ by over half.", "Where the asymmetry is near 1, the signs and Vzz's axis say little.", "The remaining notes are on the crystal's structure and ground state.", "r²SCAN+rVV10 puts Cu's and Ag's filled d levels too high, so such a compound's gap is typically 0.6 to 1.1 eV too narrow, and can close."], "values": {"sites": {"Sn": {"isomer_shift_mm_per_s": 3.09, "quadrupole_splitting_mm_per_s": -1.36, "Vzz_1e21_V_per_m2": 14.4, "asymmetry": 0.95, "Vzz_axis": "along c (towards a neighbouring Se)"}}}, "structure": {"cell": {"a": 3.923, "b": 13.795, "c": 10.978}, "sites": [["Ag", "4c", 0, 0.343, 0.25], ["In", "4a", 0, 0, 0], ["Sn", "4c", 0, 0.6805, 0.25], ["Se", "4c", 0, 0.0409, 0.25], ["Se", "8f", 0, 0.3643, 0.0191]], "relaxed_in": "r²SCAN+rVV10", "starting_structure": "a calculated one from the Open Quantum Materials Database"}, "ground_state": {"method": "r²SCAN+rVV10", "program": "dft", "energy_above_hull_meV_per_atom": 44, "magnetic_order": "none"}, "notes_on_the_results": {"notes": ["By Löwdin's projections, Sn's valence shell holds 1.77 s and 1.94 p electrons, of which the p orbital along the axis of Vzz holds 0.55 electrons, and the two across it 0.70 each on average. These counts move charge from anions to cations, so they compare only between sites with like neighbours, and to about 0.03 electron. In our tests an imbalance of under 0.2 electron followed the gradient poorly. In a few test crystals an s electron was worth about +3.6 mm/s of shift, and a p electron −0.4."]}, "run_times": {"this_property": ["r²SCAN+rVV10 single point with electric field gradients (12 atoms, 144 k-points): 31 s on 4 vCPUs (AMD EPYC).", "r²SCAN+rVV10 single point (12 atoms, 144 k-points): 38 s on 4 vCPUs (AMD EPYC).", "Together these used 4.6 vCPU-minutes."]}}